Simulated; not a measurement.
{"formula": "Nb3Fe4B7", "space_group": "Cmcm", "property": "orbital make-up of the electronic states", "method": {"name": "r²SCAN, with Löwdin's projections of the states", "program": "our DFT code", "known_error": "In our tests on 61 crystals, our DFT code and VASP agreed within 0.05 eV on a centre and 1 point on a share nine times in ten, but another choice of orbitals often changes a share by 10 to 60% of itself, and typically moves a centre by 0.1 eV, or by 0.3 for an early metal's d and 0.7 for a metal's p."}, "notes": ["Our DFT code projects the states on free atoms' orbitals, made orthogonal by Löwdin's method, and our own script averages over energy, so counts and shares are approximate.", "A shell's centre is the mean energy of the middle 80% of its filled states, over all its element's atoms, and its marks are the means around their 10% and 90% points. Its count includes its share of the bonds, so a formally empty shell has one too.", "Energies are from the Fermi level, and states are counted down to −12 eV, or −17 for Nb 4d and B 2p. A shell may have gaps between its marks, so its centre is a mean and needn't be a level. Weight in a distant band can pull a mark far out, and the centre too.", "Densities of states are of both spins, and are converged to about 5%, except beside narrow peaks and in dips. Those at the Fermi level are averaged over about 0.1 eV, so beside a steep edge they take in its tail.", "The rest of the states lies in shells that aren't named, such as most elements' outer s, or in no orbital, as between the atoms. Most metals' empty p shells aren't projected on, so their neighbours' counts and shares take in part of that weight.", "The remaining notes are on the crystal's structure and ground state.", "r²SCAN puts the magnetic metals Cr, Fe and Co too low in energy beside many of their compounds, so one that has been made can seem unstable, most of all where that element is among its competing phases.", "r²SCAN can give a metal moments that are too large, or that the real one lacks, and can choose the wrong order."], "values": {"filled_shells": {"Nb 4d": {"electrons_per_atom": 4.1, "centre_eV": -3.66, "lower_mark_eV": -8.1, "upper_mark_eV": -0.8}, "Fe 3d": {"electrons_per_atom": 6.8, "centre_eV": -2.75, "lower_mark_eV": -5.3, "upper_mark_eV": -0.7}, "B 2p": {"electrons_per_atom": 2.6, "centre_eV": -5.06, "lower_mark_eV": -9.3, "upper_mark_eV": -2.1}}, "states_at_the_fermi_level_per_eV_per_atom": 0.31, "mean_states_per_eV_per_atom_in_ranges_from_the_fermi_level": {"−1.5 to 0 eV": 0.48, "−0.3 to 0 eV": 0.37, "0 to 0.3 eV": 0.36, "0 to 1.5 eV": 0.47}, "shares_at_the_fermi_level_percent": {"Fe 3d": 57, "Nb 4d": 28, "B 2p": 12, "the rest": 3}, "states_at_the_fermi_level_per_eV_per_atom_of_its_element": {"Nb 4d": 0.4, "Fe 3d": 0.61, "B 2p": 0.077}}, "structure": {"cell": {"a": 3.162, "b": 18.496, "c": 9.015}, "sites": [["Nb", "4c", 0, 0.1955, 0.25], ["Nb", "8f", 0, 0.0801, 0.5526], ["Fe", "4c", 0, 0.041, 0.25], ["Fe", "4c", 0, 0.3465, 0.25], ["Fe", "8f", 0, 0.2995, 0.5021], ["B", "4c", 0, 0.4571, 0.25], ["B", "8f", 0, 0.2107, 0.6525], ["B", "8f", 0, 0.3926, 0.6499], ["B", "8f", 0, 0.4848, 0.5931]], "relaxed_in": "r²SCAN", "starting_structure": "a guess, made by putting other elements into another crystal's structure, and relaxing or resizing it with learned potentials"}, "ground_state": {"method": "r²SCAN", "program": "our DFT code", "energy_above_hull_meV_per_atom": 28, "magnetic_order": "ferromagnetic"}, "notes_on_the_results": {"notes": ["Within 1.5 eV of the Fermi level the density of states, per eV and atom and averaged over about 0.1 eV, is highest (0.65) at −1.05 eV. Within 1.5 eV of the Fermi level it is lowest (0.31) at the Fermi level."]}, "run_times": {"this_property": ["Our DFT code, r²SCAN single point with density of states (28 atoms, 484 k-points, 3,528-point k-mesh for the density of states, spin-polarised): 8.0 min on 16 vCPUs (AMD EPYC)."]}}